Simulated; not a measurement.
{"material": "amorphous La₅₃Zr₄₀Ge₇ oxide", "nominal_atomic_percent": {"Ge": 2.56, "La": 19.38, "O": 63.44, "Zr": 14.63}, "how_its_cells_were_made": "The learned potential PET-MAD-S 1.6 cooled 6 melts of about 101 atoms (starting temperature 3900 to 4500 K) at 86 to 98 K/ps, with its pressure corrected to DFT's, to 45% of their starting temperature, and then to 300 K in a few ps. VASP, in r²SCAN+rVV10 without spin, then relaxed each glass's atoms and volume at 0 K. Springs kept the hot anions from pairing. So fast a quench leaves more disorder than a real glass has, and the composition may really crystallise or unmix.", "cell": "Number 6 of 6. One cell's values scatter about the glass's.", "atoms_in_the_cell": {"Ge": 2, "La": 20, "O": 64, "Zr": 15}, "structure": {"method": "A learned potential's quench, last relaxed in r²SCAN+rVV10 by our DFT code.", "cubic_cell_side_angstrom": 11.384, "positions_angstrom": {"Ge": [[6.98, 8.89, 5.61], [9.95, 1.69, 9.71]], "La": [[4.21, 10.82, 10.81], [4.41, 6.8, 3.97], [9.04, 10.89, 3.92], [10.36, 2.36, 2.25], [8.39, 11.0, 0.34], [3.53, 8.26, 7.76], [1.32, 5.57, 5.63], [2.88, 1.21, 7.58], [8.78, 2.95, 6.42], [0.42, 3.8, 8.32], [11.32, 10.42, 8.11], [4.73, 3.73, 5.9], [1.71, 9.43, 4.52], [5.81, 2.49, 9.43], [7.01, 10.38, 8.47], [9.66, 7.75, 10.24], [3.28, 1.22, 3.2], [8.45, 4.54, 11.06], [2.66, 7.71, 0.93], [5.96, 7.36, 10.37]], "O": [[10.59, 5.25, 9.89], [4.59, 11.38, 1.63], [0.35, 7.31, 0.18], [7.36, 9.85, 2.19], [4.07, 3.44, 8.21], [9.45, 3.06, 8.74], [6.29, 5.7, 2.66], [9.42, 8.36, 1.44], [0.35, 1.83, 9.93], [5.39, 9.34, 6.44], [3.07, 4.86, 4.37], [10.49, 11.31, 2.01], [10.09, 5.36, 1.16], [2.24, 10.24, 7.69], [2.02, 3.11, 6.43], [10.0, 1.58, 4.71], [7.84, 6.12, 9.24], [4.07, 10.58, 4.34], [6.94, 3.18, 4.92], [2.12, 5.73, 7.83], [8.57, 8.7, 4.68], [10.41, 8.16, 7.97], [4.97, 3.1, 3.05], [2.23, 9.74, 11.36], [6.2, 8.39, 4.05], [3.4, 1.48, 10.0], [3.68, 5.7, 1.85], [1.08, 5.95, 2.31], [1.16, 2.96, 3.63], [8.61, 5.45, 6.01], [1.94, 4.27, 10.24], [1.55, 0.41, 4.66], [9.25, 0.29, 8.94], [2.71, 7.58, 5.59], [8.82, 6.58, 3.24], [6.31, 0.49, 3.88], [6.02, 5.76, 5.45], [8.55, 3.68, 3.08], [5.12, 6.27, 8.11], [5.13, 4.65, 10.66], [6.77, 3.19, 0.98], [1.59, 0.76, 1.12], [0.35, 1.22, 7.29], [8.29, 1.09, 2.26], [5.49, 8.36, 1.19], [7.64, 6.59, 0.44], [3.46, 7.0, 10.15], [5.46, 0.74, 7.64], [5.06, 9.29, 9.29], [3.48, 8.66, 2.89], [0.63, 8.87, 2.4], [6.82, 3.84, 7.65], [7.79, 9.09, 10.27], [11.16, 7.16, 4.61], [10.68, 10.07, 10.69], [9.33, 2.04, 11.31], [0.75, 3.54, 1.07], [6.47, 0.41, 10.35], [3.31, 3.12, 1.19], [4.13, 1.56, 5.49], [10.91, 3.85, 6.17], [7.69, 7.95, 6.96], [10.82, 9.72, 5.79], [7.47, 10.66, 5.97]], "Zr": [[9.89, 7.97, 6.02], [7.66, 5.18, 4.16], [5.43, 0.01, 5.64], [5.15, 4.33, 1.35], [7.52, 7.75, 2.07], [2.21, 4.33, 2.53], [6.92, 2.31, 2.99], [7.06, 5.85, 7.42], [10.69, 7.12, 2.43], [0.47, 10.31, 0.89], [5.27, 9.88, 2.7], [3.55, 5.19, 9.2], [0.39, 5.33, 0.04], [1.96, 2.26, 11.25], [0.53, 2.0, 5.4]]}}, "density": {"method": "The volume that VASP's r²SCAN+rVV10 gave after the learned potential's quench.", "known_error": "It was 4% from the measured density (root mean square) in 45 oxide glasses and dense films.", "g_per_cm3": 5.98}, "thermal_conductivity": {"method": "Calculated by the harmonic theory of Allen and Feldman, in r²SCAN+rVV10 without spin, by our plane-wave PAW DFT code. That relaxed the cell's atoms again at its volume, to 0.003 eV/Å, and found its force constants by perturbation theory, at 500 eV and Γ. They were interpolated to 4×4×4 wavevectors, with the long-ranged forces of the Born charges. A mode's diffusivity sums its couplings to the others by the heat flux, and we gave that sum's delta function a Gaussian's standard deviation of 0.95 meV, which is four spacings of the lower half of the modes. The modes have Bose–Einstein statistics, and the structure is frozen at every temperature. Anharmonicity, the long free paths of sound waves, any electrons' heat and a film's interfaces are left out.", "known_error": "It usually reads low, and it failed its check on films. For about 55 bulk oxide glasses at room temperature, it gave a median 0.8 of the measured value, and 0.65 to 1.1 for eight in ten. About a quarter of those were measured as diffusivities, which we multiplied by our own heat capacities. For 19 oxide and nitride films the median was 0.8 too, but that range was 0.5 to 1.6, and it predicted the changes between one laboratory's films no better than assuming none. In–Zn and In–Ga–Zn oxides read 0.45 to 0.75, and no oxide of Hf or Zr could be checked. Other temperatures are nearly unchecked, and the cold values can be much lower still, as Si₃N₄'s was at 100 K.", "at_300_k_w_per_m_k": 0.802, "along_x_y_and_z_at_300_k_w_per_m_k": [0.811, 0.772, 0.822], "by_temperature_w_per_m_k": {"100 K": 0.43, "150 K": 0.583, "200 K": 0.686, "250 K": 0.755, "300 K": 0.802, "400 K": 0.857, "500 K": 0.887, "600 K": 0.904}}, "dielectric_response": {"method": "Perturbation theory in r²SCAN+rVV10 by our DFT code, on a shifted 2×2×2 mesh, with the ions' part from the harmonic modes at Γ. One soft mode can dominate that part in a cell.", "known_error": "These weren't themselves checked against measurements. In 356 oxide cells both constants were a median 2% above those of a method in VASP, whose static constant erred by about 25% against measured oxides. That one was 1.6 to 1.8 times too high for five of nine films with much La or Zr, and only 0.4 to 0.6 of the four highest measured constants, those of Nb₂O₅, SrTa₂O₆, LaLuO₃ and a bismuth borate.", "electronic_dielectric_constant": 4.38, "static_dielectric_constant": 24.8, "mean_born_charges_e": {"Ge": 3.46, "La": 4.18, "O": -2.57, "Zr": 4.92}}, "run_times": ["r²SCAN+rVV10 relaxation, perturbation theory with a field and Allen–Feldman sums in our DFT code (101 atoms): 711 s on 16 vCPUs (AMD EPYC)."]}